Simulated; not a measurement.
{"formula": "C14H4Br10", "space_group": "P-1", "property": "electric field gradients and quadrupole couplings", "method": {"name": "r²SCAN+rVV10", "program": "dft", "known_error": "In our tests on 74 crystals, 83 quadrupole couplings of various elements lay typically 10% from the measured ones, and within 25% four times in five, though small ones can be far off."}, "notes": ["The gradients are for atoms at rest. Vzz is the tensor's principal value of largest size. A coupling is the size of eQVzz/h, for the isotope's tabulated quadrupole moment Q (Stone, IAEA, INDC(NDS)-0833, 2021). A site's number counts its element's sites in the structure's order.", "Our tests had no ²H. Where water or a CH₃, NH₃ or NH₄ group turns, a measured coupling is an average, and can be far smaller.", "The remaining notes are on the crystal's structure and ground state.", "In a crystal of molecules, the gap in r²SCAN+rVV10 was typically 35 to 45% narrower than by G₀W₀ in our tests."], "caution": "Some of these results are doubtful; see the notes after them.", "values": {"sites": {"C1": {"Vzz_1e21_V_per_m2": -1.55, "asymmetry": 0.89}, "C2": {"Vzz_1e21_V_per_m2": 1.92, "asymmetry": 0.27}, "C3": {"Vzz_1e21_V_per_m2": 2.57, "asymmetry": 0.96}, "C4": {"Vzz_1e21_V_per_m2": -2.39, "asymmetry": 0.96}, "C5": {"Vzz_1e21_V_per_m2": 2.2, "asymmetry": 0.92}, "C6": {"Vzz_1e21_V_per_m2": 2.39, "asymmetry": 0.82}, "C7": {"Vzz_1e21_V_per_m2": 2.24, "asymmetry": 0.92}, "H1": {"Vzz_1e21_V_per_m2": 2.69, "asymmetry": 0.05, "isotope": "2H", "quadrupole_coupling_size_MHz": 0.186, "highest_NQR_line_MHz": 0.142}, "H2": {"Vzz_1e21_V_per_m2": 2.7, "asymmetry": 0.04, "isotope": "2H", "quadrupole_coupling_size_MHz": 0.186, "highest_NQR_line_MHz": 0.142}, "Br1": {"Vzz_1e21_V_per_m2": 79.1, "asymmetry": 0.17, "Vzz_axis": "towards a neighbouring C", "isotope": "79Br", "quadrupole_coupling_size_MHz": 591, "highest_NQR_line_MHz": 297}, "Br2": {"Vzz_1e21_V_per_m2": 80.1, "asymmetry": 0.19, "Vzz_axis": "towards a neighbouring C", "isotope": "79Br", "quadrupole_coupling_size_MHz": 598, "highest_NQR_line_MHz": 301}, "Br3": {"Vzz_1e21_V_per_m2": 81.9, "asymmetry": 0.17, "Vzz_axis": "towards a neighbouring C", "isotope": "79Br", "quadrupole_coupling_size_MHz": 611, "highest_NQR_line_MHz": 307}, "Br4": {"Vzz_1e21_V_per_m2": 81.2, "asymmetry": 0.16, "Vzz_axis": "towards a neighbouring C", "isotope": "79Br", "quadrupole_coupling_size_MHz": 606, "highest_NQR_line_MHz": 304}, "Br5": {"Vzz_1e21_V_per_m2": 81.9, "asymmetry": 0.19, "Vzz_axis": "towards a neighbouring C", "isotope": "79Br", "quadrupole_coupling_size_MHz": 611, "highest_NQR_line_MHz": 307}}}, "structure": {"cell": {"a": 7.646, "b": 7.891, "c": 9.04, "alpha": 94.2, "beta": 106.74, "gamma": 111.52}, "sites": [["C", "2i", 0.0525, 0.4332, -0.0017], ["C", "2i", 0.0903, 0.7659, 0.0775], ["C", "2i", 0.1432, 0.8367, 0.2384], ["C", "2i", 0.174, 0.892, 0.9897], ["C", "2i", 0.2673, 0.0229, 0.3083], ["C", "2i", 0.3004, 0.0782, 0.057], ["C", "2i", 0.3459, 0.1447, 0.2168], ["H", "2i", 0.1392, 0.4377, 0.119], ["H", "2i", 0.1569, 0.4813, 0.9344], ["Br", "2i", 0.0403, 0.6749, 0.3655], ["Br", "2i", 0.1161, 0.8088, 0.7733], ["Br", "2i", 0.3224, 0.1102, 0.5228], ["Br", "2i", 0.4063, 0.2431, 0.9334], ["Br", "2i", 0.4922, 0.6032, 0.6908]], "relaxed_in": "r²SCAN+rVV10", "starting_structure": "a measured one from the Crystallography Open Database"}, "ground_state": {"method": "r²SCAN+rVV10", "program": "dft", "energy_above_hull_meV_per_atom": 210, "magnetic_order": "none"}, "notes_on_the_results": {"notes": ["By Löwdin's projections, Br3's p orbital along the axis of Vzz holds 1.16 electrons, and the two across it 1.93 each on average; Br4's p orbital along the axis of Vzz holds 1.16 electrons, and the two across it 1.93 each on average; Br5's p orbital along the axis of Vzz holds 1.16 electrons, and the two across it 1.93 each on average. These counts move charge from anions to cations, so they compare only between sites with like neighbours, and to about 0.03 electron. In our tests such counts followed large changes of a gradient, but not always those of about 10%.", "Where the asymmetry is near 1, Vzz's sign and axis say little."]}, "run_times": {"this_property": ["r²SCAN+rVV10 single point with electric field gradients (28 atoms, 100 k-points): 16 s on 16 vCPUs (AMD EPYC).", "r²SCAN+rVV10 single point (28 atoms, 100 k-points): 29 s on 16 vCPUs (AMD EPYC).", "Together these used 12 vCPU-minutes."]}}